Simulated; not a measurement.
{"material": "amorphous SiO₂/largely crystalline HfO₂ with an oxide layer of 75% Mg and 25% W", "family": "dipole layers between amorphous silica and largely crystalline hafnia", "design": {"dopant": "Mg", "codopant": "W", "share": 25}, "added_cations_1e14_per_cm2": {"Mg": 5.44, "W": 1.81}, "method": "Learned potentials made this structure. NEP89 quenched the two films, and PET-MAD relaxed them, and then, with every mass set to 25 u, melted the middle of the stack at 5000 K, held it at 3200 K for 4.5 ps, cooled it to 1400 K in 9 ps and then to 100 K, and relaxed it. r²SCAN at 500 eV (PAW, Γ point, dipole correction) then relaxed it for up to 12 steps, towards 0.12 eV/Å. Atoms tagged 0 stayed where the potentials put them, and those tagged 2 moved as one body. The undoped stacks' and crystalline oxides' values were calculated beforehand in the DFT code, with the same PAW files. A threshold shift is the vacuum step of a blank, which is the same stack with a layer of HfO₂, less this stack's.", "check_against_measurements": "This method missed its check: for six elements, differences between mean shifts were 0.32 V off, where 0.25 was allowed and predicting no change gives 0.44. That supports a large change's direction, and not its size. The other quantities are unchecked. No measured shift was compared for W.", "limits": "There is no silicon channel, gate metal or fixed charge, and the layer was put at the interface by hand. The potentials have no explicit long-range electrostatics. PET-MAD's energies favour large dipoles more than r²SCAN's do, so it probably exaggerates differences between layers. The slab's free faces can set its gap. The melt's height is fixed by an assumed volume for each oxide, which the added thickness mostly repeats.", "note": "This is one small glass. Its step scatters from glass to glass by 0.6 to 1.2 V, depending on the layer, so only the mean of many is a prediction. A state's shares are as the DFT code divides it among the atoms, and another division would give other shares.", "zero_of_the_shifts": "The blank only adds HfO₂ to HfO₂, which should shift nothing, yet its vacuum step lies 0.26 ± 0.05 V from that of the stack with no layer, for an unknown cause. So the zero of these shifts is unsure by about that much, and those from the blank were mostly more negative than the measured ones. This layer's mean shift is negative from the blank and positive from the stack with no layer, so the calculation doesn't show which way it moves a threshold.", "threshold_shift_of_all_cells_V": {"mean": -0.252, "standard_error": 0.067, "cells": 127, "mean_from_the_stack_with_no_layer": 0.016}, "r2SCAN": {"vacuum_step_hafnia_less_silica_eV": -1.448, "slab_gap_eV": 3.324, "highest_filled_state_shares": {"Si": 0.04, "O": 0.94, "Hf": 0.0, "Mg": 0.01, "W": 0.0}, "lowest_empty_state_shares": {"Si": 0.01, "O": 0.42, "Hf": 0.04, "Mg": 0.0, "W": 0.53}, "threshold_shift_V": -0.418, "largest_force_left_eV_per_angstrom": 0.097, "dopants": {"Mg": {"effective_coordination_number": 4.36, "oxygen_bond_angstrom": 2.05, "share_of_its_oxygens_on_Si": 0.77, "share_of_its_oxygens_on_Hf": 0.41}, "W": {"effective_coordination_number": 4.36, "oxygen_bond_angstrom": 1.805, "share_of_its_oxygens_on_Si": 0.22, "share_of_its_oxygens_on_Hf": 0.44}}, "Si_O_Si_bridges": 40, "oxygens_on_one_Si": 17, "O_O_bonds": 0}, "structure_from_the_learned_potentials": {"cell_angstrom": [10.5, 10.5, 29.0], "elements": "Si O O O O Si O Si O O O O O O O O Si O O O O Si Si O Si Si Si Si O O O O O O O O O Si O O O Si Si O O O Si O Si Si Si Si O O Si O O O O O O O Si Si O O Si Si O Si O O O O O O O Hf O O O O O O Hf Hf Hf Hf Hf Hf Hf O O Hf Hf Hf Hf Hf Hf Hf Hf Hf Hf O O O O O Hf O O O Hf O O Hf O O O O O O O O O O O O O Hf O O Hf O O O O O Hf O O O O O O Mg Mg O O O W W Mg O O Mg O Mg O O O O Mg O", "tags": "00000110011001011111111110001000100000011011111001110100100101001111111022111212111212111222212111111221221221112122111222122212221122221112211211111111111111111111", "positions_angstrom": [[9.438, 1.567, 7.544], [3.667, 6.087, 7.703], [10.252, 8.343, 5.923], [7.912, 2.169, 7.697], [0.241, 3.894, 8.825], [9.825, 8.087, 12.293], [9.602, 7.678, 16.243], [0.986, 3.529, 7.452], [6.335, 0.138, 7.458], [6.934, 5.727, 11.503], [7.018, 0.492, 11.751], [3.45, 8.221, 9.227], [4.907, 9.695, 5.566], [1.664, 1.557, 11.22], [9.073, 8.654, 8.423], [3.283, 4.138, 15.143], [6.925, 5.441, 14.288], [9.745, 0.318, 11.094], [1.024, 5.555, 10.842], [4.392, 0.519, 11.458], [0.698, 8.005, 13.121], [6.294, 7.115, 10.986], [8.651, 0.35, 12.292], [9.254, 6.572, 12.468], [10.334, 5.028, 9.936], [6.342, 1.71, 7.813], [2.511, 9.424, 8.636], [1.383, 8.343, 6.127], [1.512, 8.992, 15.286], [2.467, 2.821, 7.574], [5.47, 8.047, 7.507], [5.261, 2.635, 6.997], [5.586, 2.766, 12.065], [9.355, 0.16, 6.763], [1.267, 4.969, 6.777], [10.402, 2.577, 6.688], [9.43, 6.233, 9.163], [3.481, 10.419, 5.978], [10.253, 1.352, 8.938], [1.612, 10.148, 9.729], [5.336, 6.632, 9.769], [2.72, 5.62, 6.457], [0.092, 9.004, 16.139], [9.198, 4.356, 10.968], [5.969, 1.741, 9.478], [5.592, 7.958, 12.213], [2.238, 8.694, 13.772], [7.583, 8.795, 6.178], [6.082, 9.27, 6.643], [5.769, 1.541, 11.094], [2.84, 0.858, 12.173], [9.02, 7.702, 9.661], [2.229, 6.995, 5.693], [0.83, 5.099, 14.281], [9.071, 9.065, 6.834], [2.196, 9.582, 5.408], [2.166, 9.941, 12.66], [1.453, 8.596, 7.733], [3.56, 4.339, 5.79], [7.55, 7.925, 10.339], [3.37, 10.364, 7.618], [10.106, 8.256, 10.728], [4.518, 7.212, 8.516], [3.714, 2.834, 6.477], [1.23, 4.004, 17.24], [8.007, 4.572, 13.445], [6.509, 0.671, 15.765], [8.384, 5.246, 12.021], [2.897, 7.138, 13.533], [0.548, 0.768, 10.245], [9.775, 3.217, 15.568], [3.457, 1.497, 5.547], [0.185, 9.785, 21.565], [3.689, 2.011, 21.774], [1.983, 3.599, 19.858], [3.605, 8.624, 17.903], [6.509, 0.214, 17.347], [7.188, 0.539, 23.154], [5.472, 3.238, 19.94], [7.184, 9.784, 21.567], [3.765, 3.23, 17.911], [4.995, 7.102, 16.159], [0.132, 2.041, 18.588], [5.436, 6.946, 23.585], [7.283, 4.362, 19.444], [3.687, 0.537, 23.153], [5.243, 7.328, 18.1], [7.096, 9.849, 19.324], [1.932, 7.488, 18.286], [1.936, 8.376, 22.05], [8.937, 3.129, 22.07], [8.935, 4.503, 23.539], [1.938, 1.689, 23.589], [9.077, 7.331, 18.36], [5.437, 8.376, 22.05], [10.469, 0.015, 19.515], [2.003, 2.0, 17.813], [5.287, 1.851, 18.089], [4.836, 7.301, 14.25], [3.865, 4.479, 19.478], [3.609, 9.96, 19.428], [7.186, 5.795, 23.164], [3.686, 5.796, 23.164], [5.369, 8.53, 19.876], [8.936, 6.944, 23.585], [5.435, 9.75, 23.517], [8.274, 6.048, 19.521], [1.934, 4.503, 23.539], [5.438, 3.127, 22.071], [3.646, 0.689, 17.676], [7.182, 8.166, 17.998], [7.732, 1.775, 15.698], [0.186, 5.795, 23.163], [3.348, 6.275, 18.9], [3.684, 4.535, 21.585], [0.187, 0.539, 23.153], [8.603, 0.605, 19.386], [6.624, 9.993, 14.666], [5.682, 5.484, 18.76], [0.185, 4.537, 21.583], [5.436, 4.504, 23.538], [7.187, 4.537, 21.584], [1.971, 8.582, 19.957], [0.187, 2.014, 21.774], [8.939, 9.748, 23.518], [1.935, 6.945, 23.583], [1.945, 0.656, 19.507], [3.687, 7.259, 21.768], [0.185, 7.258, 21.766], [8.937, 8.374, 22.05], [8.939, 3.348, 20.054], [5.358, 5.237, 13.905], [1.938, 3.128, 22.07], [8.937, 1.688, 23.592], [7.186, 7.258, 21.767], [7.188, 2.013, 21.775], [5.411, 0.574, 19.627], [2.122, 6.506, 16.38], [0.089, 4.119, 19.235], [5.439, 1.688, 23.592], [1.938, 9.75, 23.518], [0.361, 6.24, 18.737], [9.092, 8.692, 19.82], [3.682, 9.784, 21.565], [0.448, 9.156, 17.786], [5.543, 9.867, 12.857], [8.155, 8.696, 14.89], [3.901, 9.246, 14.277], [7.066, 7.049, 14.389], [3.228, 1.714, 13.484], [1.815, 4.881, 15.73], [8.257, 3.438, 16.412], [4.569, 3.233, 13.692], [5.156, 1.586, 15.655], [7.019, 2.955, 17.861], [10.231, 1.357, 14.975], [7.18, 4.742, 15.763], [1.325, 6.117, 12.63], [9.125, 1.342, 13.388], [9.02, 4.402, 17.77], [1.57, 1.372, 15.998], [8.756, 9.207, 12.868], [3.328, 0.651, 15.297], [9.582, 10.096, 15.572]]}, "structure_after_r2SCAN": {"cell_angstrom": [10.5, 10.5, 29.0], "elements": "Si O O O O Si O Si O O O O O O O O Si O O O O Si Si O Si Si Si Si O O O O O O O O O Si O O O Si Si O O O Si O Si Si Si Si O O Si O O O O O O O Si Si O O Si Si O Si O O O O O O O Hf O O O O O O Hf Hf Hf Hf Hf Hf Hf O O Hf Hf Hf Hf Hf Hf Hf Hf Hf Hf O O O O O Hf O O O Hf O O Hf O O O O O O O O O O O O O Hf O O Hf O O O O O Hf O O O O O O Mg Mg O O O W W Mg O O Mg O Mg O O O O Mg O", "tags": "00000110011001011111111110001000100000011011111001110100100101001111111022111212111212111222212111111221221221112122111222122212221122221112211211111111111111111111", "positions_angstrom": [[9.438, 1.567, 7.544], [3.667, 6.087, 7.703], [10.252, 8.343, 5.923], [7.912, 2.169, 7.697], [0.241, 3.894, 8.825], [9.804, 7.989, 12.245], [9.552, 7.48, 16.033], [0.986, 3.529, 7.452], [6.335, 0.138, 7.458], [6.95, 5.641, 11.402], [6.95, 0.354, 11.647], [3.45, 8.221, 9.227], [4.907, 9.695, 5.566], [1.585, 1.508, 11.235], [9.073, 8.654, 8.423], [3.22, 3.947, 15.004], [6.83, 5.261, 14.149], [9.683, 0.2, 11.002], [1.049, 5.546, 10.767], [4.328, 0.43, 11.351], [0.662, 7.896, 13.082], [6.311, 7.036, 10.919], [8.577, 0.22, 12.186], [9.22, 6.486, 12.43], [10.338, 5.029, 9.905], [6.342, 1.71, 7.813], [2.511, 9.424, 8.636], [1.383, 8.343, 6.127], [1.492, 8.846, 15.189], [2.467, 2.821, 7.574], [5.47, 8.047, 7.507], [5.261, 2.635, 6.997], [5.567, 2.633, 12.05], [9.355, 0.16, 6.763], [1.267, 4.969, 6.777], [10.402, 2.577, 6.688], [9.43, 6.233, 9.163], [3.481, 10.419, 5.978], [10.253, 1.352, 8.938], [1.606, 10.139, 9.72], [5.337, 6.568, 9.722], [2.72, 5.62, 6.457], [0.028, 8.82, 15.959], [9.23, 4.299, 10.918], [5.94, 1.724, 9.45], [5.578, 7.859, 12.128], [2.206, 8.567, 13.665], [7.583, 8.795, 6.178], [6.082, 9.27, 6.643], [5.727, 1.442, 11.042], [2.788, 0.746, 12.102], [9.018, 7.692, 9.644], [2.229, 6.995, 5.693], [0.76, 4.853, 14.061], [9.071, 9.065, 6.834], [2.196, 9.582, 5.408], [2.12, 9.813, 12.548], [1.453, 8.596, 7.733], [3.56, 4.339, 5.79], [7.545, 7.894, 10.308], [3.37, 10.364, 7.618], [10.128, 8.193, 10.701], [4.518, 7.212, 8.516], [3.714, 2.834, 6.477], [1.118, 3.784, 17.059], [7.962, 4.431, 13.336], [6.443, 0.468, 15.594], [8.382, 5.158, 11.958], [2.858, 7.015, 13.39], [0.504, 0.721, 10.232], [9.686, 3.046, 15.382], [3.457, 1.497, 5.547], [0.064, 9.53, 21.318], [3.568, 1.756, 21.526], [1.867, 3.336, 19.615], [3.499, 8.385, 17.676], [6.424, -0.021, 17.157], [7.067, 0.284, 22.907], [5.353, 2.988, 19.697], [7.063, 9.529, 21.32], [3.658, 2.993, 17.681], [4.884, 6.864, 15.979], [0.001, 1.795, 18.348], [5.315, 6.69, 23.338], [7.171, 4.137, 19.214], [3.566, 0.282, 22.906], [5.131, 7.077, 17.902], [6.992, 9.606, 19.084], [1.82, 7.25, 18.055], [1.815, 8.121, 21.803], [8.816, 2.874, 21.822], [8.814, 4.248, 23.292], [1.817, 1.434, 23.342], [8.958, 7.085, 18.136], [5.316, 8.12, 21.802], [10.357, -0.215, 19.291], [1.893, 1.781, 17.626], [5.188, 1.631, 17.884], [4.789, 7.157, 14.088], [3.747, 4.24, 19.235], [3.5, 9.72, 19.187], [7.065, 5.54, 22.917], [3.565, 5.541, 22.917], [5.26, 8.283, 19.642], [8.815, 6.689, 23.338], [5.314, 9.495, 23.27], [8.115, 5.846, 19.307], [1.813, 4.248, 23.291], [5.317, 2.872, 21.823], [3.544, 0.458, 17.44], [7.074, 7.929, 17.744], [7.682, 1.537, 15.514], [0.065, 5.54, 22.916], [3.23, 6.041, 18.678], [3.564, 4.28, 21.338], [0.066, 0.284, 22.906], [8.485, 0.363, 19.183], [6.541, 9.787, 14.501], [5.55, 5.22, 18.525], [0.064, 4.282, 21.336], [5.315, 4.248, 23.291], [7.066, 4.282, 21.336], [1.862, 8.336, 19.722], [0.066, 1.758, 21.527], [8.818, 9.493, 23.271], [1.814, 6.69, 23.336], [1.84, 0.424, 19.289], [3.566, 7.004, 21.521], [0.064, 7.003, 21.519], [8.816, 8.119, 21.803], [8.823, 3.121, 19.813], [5.276, 5.09, 13.714], [1.817, 2.872, 21.823], [8.816, 1.432, 23.344], [7.065, 7.003, 21.52], [7.068, 1.758, 21.528], [5.295, 0.326, 19.404], [1.986, 6.28, 16.153], [-0.027, 3.892, 19.004], [5.318, 1.433, 23.345], [1.817, 9.495, 23.271], [0.244, 6.005, 18.521], [8.98, 8.447, 19.582], [3.561, 9.529, 21.318], [0.354, 8.96, 17.6], [5.455, 9.754, 12.739], [8.081, 8.496, 14.754], [3.85, 9.109, 14.156], [6.999, 6.86, 14.29], [3.209, 1.546, 13.426], [1.709, 4.641, 15.534], [8.153, 3.218, 16.207], [4.52, 3.072, 13.642], [5.11, 1.409, 15.499], [6.942, 2.7, 17.658], [10.17, 1.179, 14.812], [7.012, 4.498, 15.598], [1.334, 6.009, 12.553], [9.043, 1.237, 13.259], [8.886, 4.232, 17.555], [1.479, 1.2, 15.8], [8.699, 9.093, 12.772], [3.268, 0.448, 15.203], [9.52, 9.908, 15.391]]}, "run_times": ["melt and quench of 2 cells with the learned potential PET-MAD, 64 runs (164 atoms): 1,999 to 5,488 s each on 4 vCPUs (AMD EPYC, Intel Xeon).", "r²SCAN relaxation, 128 runs (164 atoms): 104 to 896 s each on 16 vCPUs (AMD EPYC, Intel Xeon).", "HSE06 single point, 4 runs (164 atoms): 408 to 715 s each on 16 vCPUs (AMD EPYC, Intel Xeon)."]}